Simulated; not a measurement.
{"formula": "AgPtAsO6", "space_group": "P-31c", "property": "relaxed structure and formation energy", "method": {"name": "r²SCAN", "program": "our DFT code", "known_error": "On oxides and halides in our tests, it missed measured formation enthalpies by 0.07 eV per atom and volumes by 1% on average. Its competing phases and elements may have used any of our builds. Put on one zero, their energies agreed within 0.13 meV per atom in nine of ten, but about one magnetic run in fifty ended in another state."}, "notes": ["A learned potential took the relaxation's first steps, and DFT finished it. No distortion of lower symmetry was looked for, except any that an order of spins or orbitals brings, so the crystal may be unstable against one.", "The values with spin–orbit coupling rest on a further run, with no atom moved and the spins started along c. All the others leave it out. In our tests on six compounds, our DFT code and VASP differed by 0.01 eV per atom on average in the coupling's effect on the formation energy.", "The hull is built from a list of measured and predicted phases of these elements, in the same method. Most of those were relaxed by a learned potential and then loosely by DFT, which in a few left the potential's cell as it was.", "In our tests the cohesive energies of 22 transition metals missed by 0.4 eV per atom on average, and a compound carries its elements' errors in proportion.", "The formation energy is relative to fcc Ag, fcc Pt, black As (not its usual form) and O₂ molecules.", "Our list of phases has no other structure of this formula, so none was compared.", "Without a U, r²SCAN can turn an insulating oxide or halide with moments into a metal.", "r²SCAN can give a metal moments that are too large, or that the real one lacks, and can choose the wrong order."], "caution": "Some of these results are doubtful; see the notes after them.", "structure": {"cell": {"a": 5.041, "c": 9.232}, "sites": [["Ag", "2b", 0, 0, 0], ["Pt", "2c", "1/3", "2/3", 0.25], ["As", "2d", "2/3", "1/3", 0.25], ["O", "12i", 0.0185, 0.379, 0.6369]], "relaxed_in": "r²SCAN", "before_relaxation": {"source": "a calculated one from the Alexandria database", "space_group": "P-31c", "cell": {"a": 5.119, "c": 9.567}, "sites": [["Ag", "2b", 0, 0, 0], ["Pt", "2c", "1/3", "2/3", 0.25], ["As", "2d", "2/3", "1/3", 0.25], ["O", "12i", 0.0161, 0.3817, 0.6381]]}}, "values": {"formation_energy_eV_per_atom": -0.705, "energy_above_hull_meV_per_atom": 60, "cohesive_energy_eV_per_atom": 3.87, "band_gap_eV": 0.0, "states_at_fermi_level_per_eV_per_atom": 0.28, "unenhanced_sommerfeld_coefficient_mJ_per_K2_per_mol_of_atoms": 0.65, "density_g_per_cm3": 7.75, "volume_Å3_per_atom": 11.29, "magnetic_order": "antiferromagnetic", "kind_of_order_is_decided_in_this_method": true, "net_moment_μB_per_formula_unit": 0.0, "formation_energy_with_spin_orbit_eV_per_atom": -0.717, "band_gap_with_spin_orbit_eV": 0.0, "states_at_fermi_level_with_spin_orbit_per_eV_per_atom": 0.31, "dimensions_of_bonding": 3, "is_polar": false, "nearest_neighbours_Å": {"As–O": 1.85, "Pt–O": 1.97, "Ag–O": 2.25}, "neighbours": {"Ag": "6 O at 2.25 Å [AgO₆ octahedron]", "Pt": "6 O at 1.97 Å [PtO₆ octahedron, angles 78 to 95°]", "As": "6 O at 1.85 Å [AsO₆ octahedron, angles 84 to 94°]", "O": "1 As at 1.85 Å, 1 Pt at 1.97 Å (As–O–Pt 99°) and 1 Ag at 2.25 Å"}, "shortest_distances_of_other_pairs_Å": {"Ag–Pt": 3.71}, "lowest_mixture_of_other_formulas": [{"formula": "PtO2", "space_group": "Pnnm", "share_of_atoms": 0.333, "formation_energy_eV_per_atom": -0.625, "structure_is_from": "the Materials Project"}, {"formula": "AgAs2O6", "space_group": "C2/c", "share_of_atoms": 0.333, "formation_energy_eV_per_atom": -1.049, "structure_is_from": "our own calculations"}, {"formula": "Ag2AsO4", "space_group": "Fddd", "share_of_atoms": 0.259, "formation_energy_eV_per_atom": -0.79, "structure_is_by_analogy": true}, {"formula": "O2", "space_group": "C2/m", "share_of_atoms": 0.074, "formation_energy_eV_per_atom": -0.028, "structure_is_from": "the Materials Project"}], "energy_above_that_mixture_meV_per_atom": 60}, "notes_on_the_results": {"notes": ["The states at the Fermi level are averaged over about 0.1 eV. Its bands overlap so little that this average may be what gives it most of them, so they and the Sommerfeld coefficient are only rough.", "Through its 6 O, Ag shares corners with 6 Pt and 6 As. Through its 6 O, Pt shares edges with 3 As, and corners with 6 Ag. Through its 6 O, As shares edges with 3 Pt, and corners with 6 Ag.", "Any gap is under 0.05 eV, as the valence and conduction bands touch or nearly do.", "With spin–orbit coupling it has no gap, as the valence and conduction bands touch. Without it there is none, as they touch."]}, "run_times": {"relaxation_and_ground_state": ["The learned potential PET-MAD, first guess at the structure, which DFT may not use (18 atoms): 13 s on 4 vCPUs (AMD EPYC).", "Our DFT code, r²SCAN single point, 4 runs (18 atoms): from 10 s (196 k-points, light settings) to 23 s (48 k-points, spin-polarised) on 4 vCPUs (AMD EPYC), summing to 64 s.", "Our DFT code, r²SCAN single point, 14 runs: from 9 s (18 atoms, 196 k-points, spin-polarised, light settings) to 82 s (72 atoms, 48 k-points, spin-polarised, light settings) on 16 vCPUs (AMD EPYC), summing to 5.4 min.", "Our DFT code, r²SCAN relaxation, 5 runs (18 atoms): from 13 s (256 k-points, 6 steps) to 81 s (180 k-points, spin-polarised, 11 steps) on 16 vCPUs (AMD EPYC), summing to 3.3 min.", "Our DFT code, r²SCAN single point with band energies, 3 runs (18 atoms, 600 k-points, spin-polarised): from 28 s (bands at 105 k-points) to 42 s (bands at 230 k-points) on 16 vCPUs (AMD EPYC), summing to 1.7 min.", "Our DFT code, r²SCAN single point with density of states (18 atoms, 144 k-points, 1,152-point k-mesh for the density of states, spin-polarised): 43 s on 16 vCPUs (AMD EPYC).", "Our DFT code, r²SCAN+SOC single point with density of states (18 atoms, 144 k-points, 1,152-point k-mesh for the density of states): 2.9 min on 16 vCPUs (AMD EPYC).", "Our DFT code, r²SCAN+SOC single point with band energies (18 atoms, 144 k-points, bands at 20 k-points): 1.8 min on 16 vCPUs (AMD EPYC).", "Together these used 4.3 vCPU-hours."]}}